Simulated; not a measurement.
{"fragment": "CH3CHI", "formula": "C2H4I", "covered_by": "acac*, 3 in the cell, or 1.9 a nm²", "abbreviations": {"acac": "acetylacetonate, C5H7O2"}, "face": "Rh(111)", "about": "Part of a network of reactions for the thermal atomic layer deposition of Rh on itself. The slab was cut from the crystal at rev-vdW-DF2's lattice (a = 3.811 Å), and is 6.6 Å thick, with its lowest 50% of atoms held. In rev-vdW-DF2's tests of this slab with Cl, CO and an adatom, a finer k-mesh than the energies' moved an energy of adsorption by up to 0.01 eV (0.6%), a wider cell (where the site was the same) by 0.04 eV (2.1%), and more held layers by 0.06 eV (3.0%), where the percentages are of those energies' mean size. The clean slab has no moment in rev-vdW-DF2, but r²SCAN+rVV10 has a magnetic state that is 3 meV an atom lower, which isn't used.", "method": "Plane-wave PAW DFT in our DFT code. rev-vdW-DF2 made the structures and vibrations, from starts that learned potentials proposed, and r²SCAN+rVV10, optB88-vdW and RPBE are single points on those structures. optB88-vdW is close kin to rev-vdW-DF2, so their agreement shows little. RPBE has no dispersion, so it binds large fragments too weakly, to the slab and to each other. A star marks what is adsorbed. Energies are electronic, with no zero-point energy unless they say so. PET-MAD ran with D3 dispersion. The slab is Rh100, with its lowest 50 atoms held, in a cell of 1.57 nm² by 25 Å, with a dipole correction. Its k-mesh is 2×2 shifted for structures and 3×3 for energies, which are extrapolated from a Gaussian smearing of 0.2 eV. Each energy had a search for lower electronic states. rev-vdW-DF2's also tested for a magnet, and the other methods have spin only where it found one. In a bond or a structure the slab's atoms are marked (s) and the layer's (l), and z is from the slab's highest atom under the layer alone. Atoms count as bonded within 1.22 times the sum of their covalent radii plus 0.1 Å, and hollows of different stacking aren't told apart. Wavenumbers are with the slab held still, so by the reduced mass the stretch of a bond to one of its atoms is too low, by up to about half where that atom is much the lighter. The layer is held still too, so the stretch of a heavy atom's bond to one of its light atoms can be several times too low. The layer's copies are spectators, and whatever the equation names is added to them. Every structure has that same count, which stay whole on the slab but are arranged anew, and its energy is taken against the layer alone, as its own search arranged it, which needn't be the lowest way. What is added can squeeze the spectators into the rest of a small cell, which can cost more than on a wide face at this coverage. Only a metal atom that is added, bare or in a complex, may bond to spectators, and not if one of its ligands is their like. Any other bond to one counts as another species, and so as another step. Whether such a layer would form, or last at a process's temperature, isn't tested here.", "the_layer_alone_in_rev-vdW-DF2": {"copies_by_their_bonds": {"C to 1 Rh (×3); O to 1 Rh; O to 2 Rh": 3}}, "known_errors": ["Against 9 binding energies of H, O and small molecules on Ru, Rh and Ir, derived from measurements, the mean absolute error was 0.33 eV (29% of the mean size) in rev-vdW-DF2, 0.49 (43%) in r²SCAN+rVV10, 0.33 (29%) in optB88-vdW and 0.29 (25%) in RPBE. In rev-vdW-DF2, all of them were too strong. RPBE's error is mostly that of NH₃ and two alkanes, which it binds too weakly or not at all. In rev-vdW-DF2, 7 differences between them of over 0.2 eV (0.61 on average) were 25% off, and 100% had the right sign. So rev-vdW-DF2 missed our pass mark (0.2 eV and 25%, with differences under 50% off and 85% right in sign). Trends between faces are barely tested. No measured case had a halogen, a precursor or a large ligand, or was on Mo or a compound.", "That check is of clean faces. Among spectators only two values were checked, water's binding among O on Ru and CO's barrier to burning among O on Rh (with 0.44 of a layer, against the measured 0.5), and the mean absolute error was 0.18 eV (20% of the mean size) in rev-vdW-DF2, 0.33 (37%) in r²SCAN+rVV10, 0.18 (21%) in optB88-vdW and 0.27 (30%) in RPBE. These are too few for a pass.", "A lower arrangement may exist. A fragment that is no step's reactant has seldom had such a start.", "Of 161 random states and tops on covered faces, a search twice as long from another seed found one lower by over 0.1 eV for 29 (18%), by 1.12 eV at most, and only a higher one for 25. It found one for 1 of the 2 that had none.", "In 14 random cases with no spin in the narrower cells, VASP's r²SCAN+rVV10 gave the saddles' heights over their two ends within 0.008 eV of this program's on average (1.0% of their mean size), and 0.04 eV at worst."], "search": "The learned potential PET-MAD relaxed 56 starts, and then 32 changes to the lowest. Some were set aside, as it broke up (44 starts); a spectator broke up (3 starts); it bonded to a spectator (1 start). Another learned potential relaxed the lowest again. DFT relaxed 4 of the proposed structures.", "reaction": "2 CH4(g) + HI(g) → CH3CHI* + 2.5 H2(g)", "its_energy_eV": {"covered": {"rev-vdW-DF2": 0.56, "r²SCAN+rVV10": 0.52, "optB88-vdW": 0.46, "RPBE": 2.29, "range": "1.83 eV, 191% of their mean size (0.10 eV without RPBE)", "signs": "agree"}}, "in_rev-vdW-DF2": {"bonded": "C to 1 Rh; I to 1 Rh", "bonds_to_the_slab_Å": {"C5–Rh(s)": [2.02], "I7–Rh(s)": [2.6]}, "own_bonds_Å": {"C1–H2": 1.1, "C1–H3": 1.1, "C1–H4": 1.1, "C1–C5": 1.51, "C5–H6": 1.1, "C5–I7": 2.29}, "bader_charge_e": 0.01, "bader_charges_e": {"C1": 0.03, "H2": 0.01, "H3": -0.0, "H4": 0.01, "C5": -0.21, "H6": 0.03, "I7": 0.15}, "work_function_eV": {"the_layer_alone": 4.37, "with_it": 4.2}, "wavenumbers_cm-1": "38 73 94 119 195 250 262 345 461 906 916 986 1040 1196 1335 1404 1411 2901 2954 2965 2992", "to_the_nearest_spectators_Å": ["I7–O(l) 3.12", "I7–H(l) 3.13", "I7–H(l) 3.32"], "structure_Å": "C1 0.00 0.00 2.87; H2 0.36 1.03 2.69; H3 0.10 -0.22 3.95; H4 -1.07 -0.02 2.59; C5 0.81 -0.94 2.01; H6 1.85 -1.06 2.37; I7 0.03 -3.06 2.38; Rh(s) 0.72 -0.84 0.00; Rh(s) -0.62 -3.16 -0.13; O(l) -1.38 -5.77 1.77; H(l) 3.04 -3.87 2.64; H(l) -3.29 -3.00 2.56"}, "notes": ["So that value says nothing of the layer's effect, and isn't given."], "run_times": ["a search for a fragment's layers with the learned potential PET-MAD (226 atoms): 5,466 s on 16 vCPUs (AMD EPYC).", "anneals by molecular dynamics, and relaxations with a learned potential, and not DFT (142 atoms): 129 s on one shared H100.", "relaxations with a learned potential, and not DFT, 2 runs (142 to 149 atoms): 2 s each on one shared H100.", "rev-vdW-DF2 relaxation of a slab in our DFT code, 8 runs (142 to 149 atoms): 173 to 565 s each on 16 vCPUs (AMD EPYC, Intel Xeon).", "a run of our DFT code that needed more memory (142 atoms): 953 s on 16 vCPUs (AMD EPYC).", "rev-vdW-DF2 single point on a slab in our DFT code, with a search for lower electronic states (142 atoms): 484 s on 32 vCPUs (AMD EPYC).", "a search for a fragment's poses with the learned potential PET-MAD (107 atoms): 432 s on 16 vCPUs (AMD EPYC).", "a search for a fragment's poses among spectators with the learned potential PET-MAD (149 atoms): 975 s on 16 vCPUs (AMD EPYC).", "rev-vdW-DF2 single point on a slab in our DFT code, with a search for lower electronic states, 4 runs (142 to 149 atoms): 87 to 1,355 s each on 16 vCPUs (AMD EPYC, Intel Xeon).", "r²SCAN+rVV10 single point on a slab in our DFT code, with a search for lower electronic states, 2 runs (142 to 149 atoms): 404 to 516 s each on 16 vCPUs (AMD EPYC).", "optB88-vdW single point on a slab in our DFT code, with a search for lower electronic states, 2 runs (142 to 149 atoms): 153 to 195 s each on 16 vCPUs (AMD EPYC, Intel Xeon).", "RPBE single point on a slab in our DFT code, with a search for lower electronic states, 2 runs (142 to 149 atoms): 105 to 143 s each on 16 vCPUs (AMD EPYC).", "rev-vdW-DF2 force constants of an adsorbate by finite differences in our DFT code, 2 runs (149 atoms): 564 to 1,938 s each on 16 vCPUs (AMD EPYC, Intel Xeon)."]}